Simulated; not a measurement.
{"formula": "U2Co2Sn", "space_group": "P4/mbm", "property": "Mössbauer parameters", "of": {"nucleus": "119Sn"}, "method": {"name": "r²SCAN", "program": "dft", "known_error": "In our tests its isomer shifts missed 27 measured ones by 0.12 mm/s on average, and its splittings were typically a quarter off, and too large for tin(II)."}, "notes": ["The parameters are for atoms at rest. Velocities are for the γ ray of 23.87 keV. The splitting has the sign of eQVzz, for the excited level's tabulated quadrupole moment Q of −132 mb (Stone, IAEA, INDC(NDS)-0833, 2021).", "The hyperfine field rests on the calculated magnetic order, leaves out its orbital and dipolar parts, and isn't given as a value. At Sb in Pd₂MnSb it was 15% too large (Phys. Rev. C 13, OSTI 7362589).", "The isomer shift is against CaSnO₃ or SnO₂, from the density at the nucleus by a straight line that is fitted to the measured shifts of 27 sites. How well it ranks similar crystals hasn't been tested.", "Spin–orbit coupling is left out, which can move the gradients at and beside U and Sn. In our tests it moved some heavy elements' by next to nothing, and Bi's in Bi₂Se₃ by over half.", "The gradients are those of the magnetic state, whose order, uneven filling of the orbitals or slight distortion can give a site a gradient or an asymmetry that the structure's symmetry forbids.", "The remaining notes are on the crystal's structure and ground state.", "r²SCAN puts the magnetic metals Cr, Fe and Co too low in energy beside many of their compounds, so one that has been made can seem unstable, most of all where that element is among its competing phases.", "A partly filled 5f shell has several states in r²SCAN, and a calculation can end in one that is up to 0.1 eV per atom above the lowest, with another gap and another ranking of the magnetic orders. In our tests, r²SCAN's volumes for metals with moments on uranium ran from 4% too small to 7% too large.", "DFT can miss strong correlation in the 5f bands of uranium, so the real states at the Fermi level may be quite different.", "r²SCAN can give a metal moments that are too large, or that the real one lacks, and can choose the wrong order."], "caution": "The crystal's structure or ground state is in some doubt; see the notes after the results.", "values": {"sites": {"Sn": {"isomer_shift_mm_per_s": 1.73, "quadrupole_splitting_mm_per_s": -0.75, "Vzz_1e21_V_per_m2": 9.01, "asymmetry": 0, "Vzz_axis": "along c", "contact_hyperfine_field_T": null}}}, "structure": {"cell": {"a": 7.268, "c": 3.54}, "sites": [["U", "4g", 0.1642, 0.6642, 0], ["Co", "4h", 0.3625, 0.8625, 0.5], ["Sn", "2b", 0, 0, 0.5]], "relaxed_in": "r²SCAN", "starting_structure": "a calculated one from the Materials Project"}, "ground_state": {"method": "r²SCAN", "program": "dft", "energy_above_hull_meV_per_atom": 32, "magnetic_order": "ferrimagnetic"}, "notes_on_the_results": {"notes": ["At Sn the calculation gives a contact hyperfine field of −35.0 T, counted as positive along the crystal's net spin moment.", "By Löwdin's projections, Sn's valence shell holds 1.21 s and 2.68 p electrons, of which the p orbital along the axis of Vzz holds 0.83 electrons, and the two across it 0.92 each on average. These counts move charge from anions to cations, so they compare only between sites with like neighbours, and to about 0.03 electron. In our tests an imbalance of under 0.2 electron followed the gradient poorly. In a few test crystals an s electron was worth about +3.6 mm/s of shift, and a p electron −0.4.", "The remaining notes are on the crystal's structure and ground state.", "The ground state's moments on uranium are the spins alone, without the orbital moments that spin–orbit coupling brings. The real moments on uranium, and their order, may be quite different, and in many such metals they vanish."]}, "run_times": {"this_property": ["r²SCAN single point with electric field gradients, 2 runs (10 atoms, spin-polarised): 89 s (1,000 k-points) and 3.0 min (2,048 k-points) on 16 vCPUs (AMD EPYC).", "r²SCAN single point (10 atoms, 448 k-points, spin-polarised): 2.8 min on 4 vCPUs (AMD EPYC).", "Together these used 82 vCPU-minutes."]}}